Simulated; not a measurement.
{"formula": "Bi2InTaO7", "space_group": "Imma", "property": "relaxed structure and formation energy", "method": {"name": "r²SCAN", "program": "dft", "known_error": "On oxides and halides in our tests, it missed measured formation enthalpies by 0.07 eV per atom and volumes by 1% on average. Its competing phases and elements may have used one too. Put on one zero, their energies agreed within 0.13 meV per atom in nine of ten, but about one magnetic run in fifty ended in another state."}, "notes": ["A learned potential took the relaxation's first steps, and DFT finished it. No distortion of lower symmetry was looked for, except any that an order of spins or orbitals brings, so the crystal may be unstable against one.", "The values with spin–orbit coupling rest on a further run, with no atom moved. All the others leave it out. In our tests on four compounds of Pb, formation energies lay 0.12 eV per atom below measured enthalpies on average without the coupling, and 0.03 below with it.", "The hull is built from a list of measured and predicted phases of these elements, in the same method. Most of those were relaxed by a learned potential and then loosely by DFT, which in a few left the potential's cell as it was.", "In our tests the cohesive energies of 22 transition metals missed by 0.4 eV per atom on average, and a compound carries its elements' errors in proportion.", "Without spin–orbit coupling, which lowers free atoms of Tl, Pb, Bi and Po, the cohesive energy is too high.", "A label such as Bi1 counts that element's sites, in the structure's order.", "Our list of phases has no other structure of this formula, so none was compared.", "The relaxed crystal is itself among the listed phases, one from the Materials Project.", "With spin–orbit coupling a gap in r²SCAN is usually too narrow, so it needn't be nearer the real one than the gap without."], "values": {"formation_energy_eV_per_atom": -1.989, "energy_above_hull_meV_per_atom": 54, "cohesive_energy_eV_per_atom": 5.15, "band_gap_eV": 2.53, "gap_is_direct": true, "least_direct_gap_eV": 2.53, "density_g_per_cm3": 9.05, "volume_Å3_per_atom": 13.78, "magnetic_order": "none", "formation_energy_with_spin_orbit_eV_per_atom": -1.892, "band_gap_with_spin_orbit_eV": 2.15, "least_direct_gap_with_spin_orbit_eV": 2.15, "dimensions_of_bonding": 3, "is_polar": false, "nearest_neighbours_Å": {"Ta–O": 1.96, "In–O": 2.15, "Bi–O": 2.27}, "neighbours": {"Bi1": "8 O (2 at 2.35, 2 at 2.49 and 4 at 2.66 Å) [distorted BiO₈ cube]", "Bi2": "8 O (2 at 2.27, 4 at 2.51 and 2 at 2.87 Å)", "In": "6 O (2 at 2.15 and 4 at 2.20 Å) [InO₆ octahedron, angles 79 to 101°]", "Ta": "6 O (2 at 1.96 and 4 at 1.99 Å) [TaO₆ octahedron, angles 86 to 94°]", "O1": "4 Bi (2 at 2.27 and 2 at 2.35 Å)", "O2": "2 Ta at 1.96 Å (151° apart) and 2 Bi at 2.87 Å", "O3": "2 In at 2.15 Å (121° apart) and 2 Bi at 2.49 Å", "O4": "1 Ta at 1.99 Å, 1 In at 2.20 Å (Ta–O–In 128°) and 2 Bi at 2.51 and 2.66 Å"}, "shortest_distances_of_other_pairs_Å": {"Bi–Bi": 3.74, "Bi–Ta": 3.74, "In–In": 3.74, "Bi–In": 3.77, "In–Ta": 3.77, "Ta–Ta": 3.79}, "lowest_mixture_of_other_formulas": [{"formula": "Bi4Ta2O11", "space_group": "P-1", "share_of_atoms": 0.773, "formation_energy_eV_per_atom": -2.099, "structure_is_from": "the Materials Project"}, {"formula": "In2O3", "space_group": "Ia-3", "share_of_atoms": 0.227, "formation_energy_eV_per_atom": -1.851, "structure_is_from": "the Materials Project"}], "energy_above_that_mixture_meV_per_atom": 54}, "measured": ["Measured on Bi2InTaO7 (Fd-3m): band gap 2.81 eV."], "structure": {"cell": {"a": 7.487, "b": 7.577, "c": 10.688}, "sites": [["Bi", "4a", 0, 0, 0], ["Bi", "4c", 0.25, 0.25, 0.25], ["In", "4d", 0.25, 0.25, 0.75], ["Ta", "4b", 0, 0, 0.5], ["O", "4e", 0, 0.25, 0.1296], ["O", "4e", 0, 0.25, 0.4536], ["O", "4e", 0, 0.25, 0.8493], ["O", "16j", 0.1947, 0.0258, 0.6258]], "relaxed_in": "r²SCAN", "before_relaxation": {"source": "a calculated one from the Materials Project", "space_group": "Imma", "cell": {"a": 7.576, "b": 7.643, "c": 10.816}, "sites": [["Bi", "4a", 0, 0, 0], ["Bi", "4c", 0.25, 0.25, 0.25], ["In", "4d", 0.25, 0.25, 0.75], ["Ta", "4b", 0, 0, 0.5], ["O", "4e", 0, 0.25, 0.1302], ["O", "4e", 0, 0.25, 0.4583], ["O", "4e", 0, 0.25, 0.8505], ["O", "16j", 0.1945, 0.0234, 0.626]]}}, "notes_on_the_results": {"notes": ["Through its 8 O, Bi1 shares edges with 6 Bi, 4 In and 2 Ta. Through its 8 O, Bi2 shares edges with 6 Bi, 2 In and 4 Ta. Through its 6 O, In shares edges with 6 Bi, and corners with 2 In (In–O–In 121°) and 4 Ta. Through its 6 O, Ta shares edges with 6 Bi, and corners with 4 In and 2 Ta (Ta–O–Ta 151°).", "The formation energy is relative to rhombohedral Bi, tetragonal In, bcc Ta and O₂ molecules.", "No moments survive from a start with parallel spins.", "The band gap is direct, at the zone-boundary point k = (0, 0, 1). Here k is in the reciprocal axes of the conventional cell.", "Without spin–orbit coupling, a wide gap in r²SCAN of an oxide of Bi is typically within about 10% of the measured edge of absorption."]}, "run_times": {"relaxation_and_ground_state": ["The learned potential PET-MAD, first guess at the structure, which DFT may not use (22 atoms): 10 s on 4 vCPUs (Intel Xeon).", "r²SCAN single point, 3 runs (22 atoms): from 9 s (3×3×3 k-mesh) to 18 s (5×5×5 k-mesh) on 4 vCPUs (AMD EPYC), summing to 41 s.", "r²SCAN relaxation (22 atoms, 3×3×3 k-mesh, 5 steps): 15 s on 4 vCPUs (AMD EPYC).", "r²SCAN single point with band energies (22 atoms, 3×3×3 k-mesh, bands at 56 k-points): 11 s on 16 vCPUs (AMD EPYC).", "r²SCAN single point with band energies (22 atoms, 3×3×3 k-mesh, bands at 4 k-points): 10 s on 4 vCPUs (AMD EPYC).", "r²SCAN+SOC single point with band energies, 2 runs (22 atoms, 3×3×3 k-mesh): 16 s (bands at 8 k-points) and 19 s (with a search for the band edges over many further k-points) on 16 vCPUs (AMD EPYC).", "Together these used 17 vCPU-minutes."]}}